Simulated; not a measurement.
{"formula": "ZnTe", "space_group": "F-43m", "property": "the optical frequencies, with the atoms that move in each", "method": {"name": "lattice dynamics at Γ, starting from the crystal as relaxed in revTPSS", "program": "VASP 6.6.1", "run_in": "revTPSS", "as_run": ["VASP calculated the vibrations at Γ from displacements in revTPSS, for the relaxed crystal."], "in_general": "The harmonic frequencies at the zone centre of the primitive cell are calculated in the ground state's own method and magnetic order, for a metal or an insulator. They leave out the longitudinal shift, anharmonicity and the rest of the zone, so they can't show that a crystal is stable. Against 15 or more crystals' measurements, r²SCAN's and HSE06's highest frequency was typically 2 or 3% off, more if soft. Our DFT code gives the force constants, or VASP the forces on displaced atoms, from which our own scripts take them. The scripts impose the crystal's symmetry and the acoustic sum rule, and find the modes."}, "notes": ["VASP calculated the vibrations at Γ from displacements in revTPSS, for the relaxed crystal."], "structure": {"cell": {"a": 6.11}, "sites": [["Zn", "4a", 0, 0, 0], ["Te", "4c", 0.25, 0.25, 0.25]], "relaxed_in": "revTPSS", "starting_structure": "a measured one from the Crystallography Open Database"}, "values": {"lowest_optical_vibration_at_Γ_in_cm⁻¹": 173, "highest_vibration_at_Γ_without_the_longitudinal_shift_in_cm⁻¹": 173}, "notes_on_the_results": {"notes": ["Optical vibrations at Γ in cm⁻¹: 173 (×3). Its kinetic energy is 66% Zn and 34% Te. In a polar crystal these are the transverse frequencies.", "Each element's frequency in cm⁻¹, if one of its atoms moved in every primitive cell, all in step, with the other atoms held, as a root mean square over sites and directions: Zn 141 and Te 101. The root mean square of all the frequencies at Γ, with the three acoustic ones as zero, is 122 cm⁻¹."]}, "run_times": {"this_calculation": ["VASP, revTPSS forces in one displaced cell for Γ phonons, 2 runs (2 atoms, 7×7×7 k-mesh): 18 to 25 s each on 16 vCPUs (Intel Xeon)."]}}